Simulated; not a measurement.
{"formula": "Ag6TaF12", "space_group": "R-3", "property": "a calculation that gave no result", "of": {"calculation": "the phonons' Boltzmann equation", "settings": {"functional": "r2SCAN", "temperature": 300, "grain": 100}}, "method": {"name": "the phonons' Boltzmann equation, for the crystal as relaxed in r²SCAN", "program": "dft"}, "notes": ["The remaining notes are on the crystal's structure and ground state.", "Without a U, r²SCAN can turn an insulating oxide or halide with moments into a metal.", "r²SCAN can give a metal moments that are too large, or that the real one lacks, and can choose the wrong order."], "caution": "The crystal's structure or ground state is in some doubt; see the notes after the results.", "structure": {"cell": {"a": 10.246, "c": 9.966}, "sites": [["Ag", "18f", 0.0296, 0.2393, 0.6376], ["Ta", "3a", 0, 0, 0], ["F", "18f", 0.0145, 0.2306, 0.3935], ["F", "18f", 0.0586, 0.1733, 0.8902]], "relaxed_in": "r²SCAN", "starting_structure": "a calculated one from the Alexandria database"}, "ground_state": {"method": "r²SCAN", "program": "dft", "energy_above_hull_meV_per_atom": 52, "magnetic_order": "ferromagnetic", "kind_of_order_is_decided_in_this_method": false}, "notes_on_the_results": {"notes": ["The conductivity isn't settled, since in 13 of the 37 pairs of displaced supercells the electrons settled with other magnetic moments than the crystal's at rest. The supercells have other k-points and another smearing than the ground state, which can change a metal's moments too.", "The remaining notes are on the crystal's structure and ground state.", "The magnetic order is undecided, since a rougher run with opposed spins, which are slight within the atomic spheres, ended near or below parallel spins and wasn't followed up.", "The ground state's Fermi level lies about 0.2 eV below a gap of about 1.5 eV, with 1 hole between them for every 19 atoms."]}, "run_times": {"this_calculation": ["Drawing of randomly displaced supercells: 2 s on 4 vCPUs (AMD EPYC).", "r²SCAN single point, 78 runs (spin-polarised): from 41 s (57 atoms, 18 k-points) to 4.7 min (95 atoms, 36 k-points) on 16 vCPUs (AMD EPYC), summing to 2.5 h.", "Together these used 41 vCPU-hours."]}}